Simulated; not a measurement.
{"formula": "CaLa2YS4", "space_group": "P2/m", "property": "optical response and colour of a metal", "method": {"name": "r²SCAN", "program": "dft", "known_error": "In our tests on 21 metals, its reflectance near 633 nm missed the measured one by 4 percentage points in the median, but by 19 to 28 in copper, TiN and AuAl₂, and in an earlier test by 38 in VN."}, "notes": ["The spectrum is that of independent particles, without local fields or spin–orbit coupling. The free electrons' damping isn't calculated, but taken as 0.1 eV. The transitions between bands are smeared by 0.1 eV, and their lifetimes, which would smooth peaks and dips, are left out.", "A reflectance is a flat surface's at normal incidence, and the colour is that of its mirror reflection in daylight. They and ε are means over polarisations. The film is free-standing and has that mean ε, and the sunlight is AM1.5G. The sphere is far smaller than the wavelength, and a value for a range is a mean over photon energy. The dip is the lowest clear local minimum from 390 to 750 nm, and its place is only rough.", "r²SCAN misplaces the f levels of La, so the transitions from or to them are unreliable.", "The lowest plasmon is taken as the first energy at which ε₁ rises through zero with an ε₂ under 2, or under 5 if that zero is sharp. The strongest peak of energy loss can lie far higher. Over 8 eV ε₁ often grazes zero, so the plasmon can be many eV wide, and another zero could have counted. Its energy hasn't been tested against measurement."], "structure": {"cell": {"a": 7.001, "b": 4.036, "c": 7.096, "beta": 109.12}, "sites": [["Ca", "1a", 0, 0, 0], ["La", "1f", 0, 0.5, 0.5], ["La", "1g", 0.5, 0, 0.5], ["Y", "1e", 0.5, 0.5, 0], ["S", "2m", 0.2585, 0, 0.7697], ["S", "2n", 0.2471, 0.5, 0.2325]], "relaxed_in": "r²SCAN", "starting_structure": "a calculated one from the Alexandria database"}, "values": {"unscreened_plasma_energy_of_free_electrons_eV": 4.31, "least_unscreened_plasma_energy_over_polarisations_eV": 4.07, "polarisation_of_plasmon_and_onset": "in the direction in which the crystal conducts best", "lowest_plasmon_eV": 11.82, "interband_onset_eV": null, "reflectance_percent": {"450 nm": 13, "550 nm": 22, "633 nm": 41, "650 nm": 49}, "permittivity_at_633_nm": {"ε1": -1.1, "ε2": 1.9}, "dip_in_reflectance": {"wavelength_nm": 400, "reflectance_percent": 6}, "interband_ε2": {"0.5 eV": 53, "0.75 eV": 13, "1 eV": 4.2, "1.25 eV": 2.1, "1.5 eV": 1.5, "2 eV": 1.8, "3 eV": 1.3, "5 eV": 4.2}, "plasmonic_quality_−ε1/ε2_at_633_nm": 0.6, "colour_CIELAB": {"L*": 57, "a*": 8, "b*": 21, "C*": 23}, "sunlight_absorbed_by_an_opaque_piece_percent": 42, "daylight_through_a_10_nm_film_percent": 75, "width_of_hyperbolic_range_eV": 0.0, "absorption_of_a_small_sphere_in_water_um2_per_um3": {"400 to 700 nm": 35, "700 to 1350 nm": 22}, "mean_interband_ε2_from_800_to_2500_nm": 10}, "ground_state": {"method": "r²SCAN", "program": "dft", "energy_above_hull_meV_per_atom": 30, "magnetic_order": "none"}, "notes_on_the_results": {"notes": ["The free electrons' plasma energy is 4.31 eV (4.6 along b, 4.2 at 15° from a and 4.1 at 34° from c). The plasmon is given for light polarised in the direction in which the crystal conducts best. That polarisation's ε₁ first rises through zero at 2.64 eV, but with an ε₂ of 2.1 that is too damped to count as a plasmon. With such a loss a zero counts only if its width is under a fifth of its energy, and this one's width is 1.39 eV. The lowest zero that is sharp, or has little loss, is the plasmon at 11.82 eV.", "Up to 8 eV, the mean ε₂ of the transitions between bands has a local peak of 2.7 at 2.3 eV. For light polarised in the direction in which the crystal conducts best, the ε₂ of the transitions between bands is already over 1 at 0.3 eV, the lowest energy that is looked at, so no onset is given. But it falls under 1 higher up. Counting only energies below 5 eV, it stays there longest from 3.07 eV, and that stretch ends at 3.86 eV. A clear window, in which it stays under 1 just above the plasmon, is looked for only where the plasmon lies under 5 eV.", "At 633 nm, by axis, ε is −1.7 + 1.1i perpendicular to the ab plane, −0.92 + 2.2i along b and −0.81 + 2.4i along a. Depending on the polarisation, the reflectance runs from 31 to 58%, a contrast of 27 points.", "Between 0.5 and 5 eV, a small sphere of it in water absorbs with its most prominent peak at 1.77 eV, where its cross-section for each volume is 111 μm² per μm³ and ε is −3.7 + 1.3i for the polarisation that absorbs most. The sphere's plasmon needs ε₁ near −3.5 and a small ε₂.", "From 2.08 eV to 2.63 eV, ε₁ is negative for one polarisation and positive for another. But to count as hyperbolic it has to be larger in size than ε₂ in both, and no such range is 0.05 eV wide. Within that stretch it comes nearest at 2.32 eV, where ε is −0.49 + 3.2i along b and 1.1 + 1.6i nearly perpendicular to the ab plane."]}, "run_times": {"this_property": ["r²SCAN single point with independent-particle optics (8 atoms, 324 k-points, 123 bands, k·p interpolation between the k-points): 3.1 min on 4 vCPUs (AMD EPYC)."]}}